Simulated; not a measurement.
{"formula": "CeMg2Si2", "space_group": "P4/mmm", "property": "altermagnetism and spin splitting", "method": {"name": "r²SCAN", "program": "dft", "known_error": "Its classing of a given order agreed with a second analysis for all 137 antiferromagnets in our tests, so it is as sure as the calculated order and structure."}, "notes": ["In the calculated order, spins are opposed in half of the Ce–Ce pairs at 4.24 Å and in all at 5.83 Å. The real crystal's pattern can be another.", "The remaining notes are on the crystal's structure and ground state.", "r²SCAN leaves the 4f electron of trivalent Ce at the Fermi level, which can make an insulator a metal. A partly filled 4f shell has several states in r²SCAN, and a calculation can end in one that is up to 0.1 eV per atom above the lowest.", "r²SCAN can give a metal moments that are too large, or that the real one lacks, and can choose the wrong order."], "structure": {"cell": {"a": 4.237, "c": 5.83}, "sites": [["Ce", "1a", 0, 0, 0], ["Mg", "2e", 0, 0.5, 0.5], ["Si", "2h", 0.5, 0.5, 0.197]], "relaxed_in": "r²SCAN", "starting_structure": "a calculated one from the Materials Project"}, "values": {"is_altermagnet": false, "largest_spin_moment_within_a_sphere_μB": 0.99}, "ground_state": {"method": "r²SCAN", "program": "dft", "energy_above_hull_meV_per_atom": 0, "magnetic_order": "antiferromagnetic"}, "notes_on_the_results": {"notes": ["It isn't an altermagnet, since a translation takes one spin's atoms to the other's, which makes the two spins' bands the same at every k-point. None of the orders that were searched is one."]}}